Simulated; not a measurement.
{"formula": "KSeH", "space_group": "P2_1/m", "property": "electric field gradients and quadrupole couplings", "method": {"name": "r²SCAN+rVV10", "program": "dft", "known_error": "In our tests on 74 crystals, 83 quadrupole couplings of various elements lay typically 10% from the measured ones, and within 25% four times in five, though small ones can be far off."}, "notes": ["The gradients are for atoms at rest. Vzz is the tensor's principal value of largest size. A coupling is the size of eQVzz/h, for the isotope's tabulated quadrupole moment Q (Stone, IAEA, INDC(NDS)-0833, 2021).", "Our tests had no ²H.", "The remaining notes are on the crystal's structure and ground state.", "The gap in r²SCAN+rVV10 is typically 20 to 30% too narrow, by our tests."], "structure": {"cell": {"a": 4.403, "b": 5.125, "c": 6.754, "beta": 101.78}, "sites": [["K", "2e", 0.2497, 0.25, 0.2558], ["H", "2e", 0.5448, 0.25, 0.8931], ["Se", "2e", 0.2437, 0.25, 0.7502]], "relaxed_in": "r²SCAN+rVV10", "starting_structure": "a calculated one from the Alexandria database"}, "values": {"sites": {"K": {"Vzz_1e21_V_per_m2": 0.26, "asymmetry": 0.19, "Vzz_axis": "at 81° to the line to its nearest atom, an H", "isotope": "39K", "quadrupole_coupling_size_MHz": 0.378, "highest_NQR_line_MHz": 0.19}, "H": {"Vzz_1e21_V_per_m2": 1.76, "asymmetry": 0.01, "isotope": "2H", "quadrupole_coupling_size_MHz": 0.122, "highest_NQR_line_MHz": 0.091}, "Se": {"Vzz_1e21_V_per_m2": 44.9, "asymmetry": 0.0}}}, "ground_state": {"method": "r²SCAN+rVV10", "program": "dft", "energy_above_hull_meV_per_atom": 0, "magnetic_order": "none"}, "run_times": {"this_property": ["r²SCAN+rVV10 single point with electric field gradients (6 atoms, 270 k-points): 15 s on 4 vCPUs (Intel Xeon)."]}}